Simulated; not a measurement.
{"formula": "ScZrPSe", "space_group": "R3m", "property": "plasma frequency and Fermi velocity", "method": {"name": "r²SCAN", "program": "The DFT code and BoltzTraP2 26.3.1", "known_error": "In our tests on 28 metals, its plasma frequencies missed the measured ones by 13% in the median and were mostly too high, most of all in the magnets Fe and FeSn, at 1.7 and 2.6 times the measured."}, "notes": ["BoltzTraP2 interpolated the bands from 728 irreducible k-points. The sums over the Fermi surface are at 300 K, without spin–orbit coupling. The plasma frequency is Drude's, unscreened. All electrons are taken to have one mean free path λ, which isn't calculated. Correlations that make electrons heavier are left out."], "values": {"plasma_frequency_eV": 2.16, "rms_fermi_velocity_1e5_m_per_s": 3.67, "resistivity_times_mean_free_path_1e-16_ohm_m2": 43.1, "lowest_plasma_frequency_eV": 1.43, "highest_plasma_frequency_eV": 2.45, "resistivity_times_mean_free_path_along_best_axis_1e-16_ohm_m2": 34.5, "resistivity_times_mean_free_path_along_worst_axis_1e-16_ohm_m2": 85.8}, "structure": {"cell": {"a": 3.722, "c": 19.711}, "sites": [["Sc", "3a", 0, 0, 0], ["Zr", "3a", 0, 0, 0.1893], ["P", "3a", 0, 0, 0.5943], ["Se", "3a", 0, 0, 0.763]], "relaxed_in": "r²SCAN", "starting_structure": "a calculated one from the Alexandria database"}, "ground_state": {"method": "r²SCAN", "program": "dft", "energy_above_hull_meV_per_atom": 74, "magnetic_order": "none"}, "notes_on_the_results": {"notes": ["The plasma frequency is 2.45 eV in the ab plane and 1.43 along c, with a root mean square of 2.16. On their own k-mesh, these sums have 0.26 states per eV and atom at the Fermi level.", "The resistivity times λ is 34.5 × 10⁻¹⁶ Ω m² in the ab plane and 85.8 along c, with a harmonic mean of 43.1."]}, "run_times": {"this_property": ["r²SCAN single point with band energies, 4 runs (4 atoms, 578 k-points): from 10 s (bands at 132 k-points) to 17 s (bands at 320 k-points) on 4 vCPUs (AMD EPYC), summing to 54 s.", "r²SCAN single point with band energies (4 atoms, 578 k-points, bands at 728 k-points): 15 s on 16 vCPUs (AMD EPYC).", "BoltzTraP2, band interpolation and Boltzmann transport, 3 runs (4 atoms, 3 bands): from 4 s (132 irreducible k-points) to 5 s (728 irreducible k-points) on 4 vCPUs (Intel Xeon), summing to 13 s.", "Together these used 8.5 vCPU-minutes."]}}